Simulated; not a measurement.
{"formula": "Sr2Au3", "space_group": "Cmcm", "property": "electric field gradients and quadrupole couplings", "method": {"name": "r²SCAN", "program": "dft", "known_error": "These runs use's own PAW data, which differ from the ground state's."}, "notes": ["The gradients are for atoms at rest. Vzz is the tensor's principal value of largest size. A coupling is the size of eQVzz/h, for the isotope's tabulated quadrupole moment Q (Stone, IAEA, INDC(NDS)-0833, 2021). A site's number counts its element's sites in the structure's order.", "Spin–orbit coupling is left out, which can move the gradients at and beside Au. In our tests it moved some heavy elements' by next to nothing, and Bi's in Bi₂Se₃ by over half."], "caution": "Some of these results are doubtful; see the notes after them.", "structure": {"cell": {"a": 4.102, "b": 28.784, "c": 4.636}, "sites": [["Sr", "4c", 0, 0.0703, 0.25], ["Sr", "4c", 0, 0.7962, 0.25], ["Au", "4c", 0, 0.3803, 0.25], ["Au", "4c", 0, 0.4751, 0.25], ["Au", "4c", 0, 0.679, 0.25]], "relaxed_in": "r²SCAN", "starting_structure": "a calculated one from the Alexandria database"}, "values": {"sites": {"Sr1": {"Vzz_1e21_V_per_m2": 1.66, "asymmetry": 0.13, "isotope": "87Sr", "quadrupole_coupling_size_MHz": 12.3, "highest_NQR_line_MHz": 2.04}, "Sr2": {"Vzz_1e21_V_per_m2": 0.67, "asymmetry": 0.07, "isotope": "87Sr", "quadrupole_coupling_size_MHz": 4.97, "highest_NQR_line_MHz": 0.828}, "Au1": {"Vzz_1e21_V_per_m2": 23.2, "asymmetry": 0.6, "Vzz_axis": "along a", "isotope": "197Au", "quadrupole_coupling_size_MHz": 307, "highest_NQR_line_MHz": 162}, "Au2": {"Vzz_1e21_V_per_m2": 27.1, "asymmetry": 0.05, "Vzz_axis": "along a", "isotope": "197Au", "quadrupole_coupling_size_MHz": 359, "highest_NQR_line_MHz": 180}, "Au3": {"Vzz_1e21_V_per_m2": 19.6, "asymmetry": 0.28, "Vzz_axis": "along a", "isotope": "197Au", "quadrupole_coupling_size_MHz": 260, "highest_NQR_line_MHz": 132}}}, "ground_state": {"method": "r²SCAN", "program": "dft", "energy_above_hull_meV_per_atom": 10, "magnetic_order": "none"}, "notes_on_the_results": {"notes": ["By Löwdin's projections in the DFT code, Au1's d orbitals hold 9.74 electrons, and dxy + dx²−y² − (dxz + dyz)/2 − dz² is −0.01, with z along the axis of Vzz; Au2's d orbitals hold 9.74 electrons, and dxy + dx²−y² − (dxz + dyz)/2 − dz² is −0.02, with z along the axis of Vzz; Au3's d orbitals hold 9.72 electrons, and dxy + dx²−y² − (dxz + dyz)/2 − dz² is −0.01, with z along the axis of Vzz. These counts move charge from anions to cations, so they compare only between sites with like neighbours, and to about 0.03 electron. A positive imbalance makes Vzz more positive, but uneven p orbitals, which aren't counted, often outweigh it.", "The gradient at Au1, Au2 and Au3 is less sure than the known error says. Those of linear gold(I) were 11 to 38% too small, and those of square-planar gold(III) up to 1.9 mm/s off, most of all where the measured one is near zero.", "At Sr1 and Sr2, a coarser mesh of k-points may change the gradient by up to a quarter, or by 0.04 × 10²¹ V/m² where it is small."]}, "run_times": {"this_property": ["r²SCAN single point with electric field gradients (10 atoms, 1,440 k-points): 4.7 min on 4 vCPUs (Intel Xeon).", "r²SCAN single point with electric field gradients on a coarser k-mesh as a check (10 atoms, 880 k-points): 74 s on 4 vCPUs (Intel Xeon).", "r²SCAN single point (10 atoms, 432 k-points): 19 s on 16 vCPUs (AMD EPYC).", "Together these used 29 vCPU-minutes."]}}